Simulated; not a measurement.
{"material": "bilayer 1T-TaS₂", "family": "van der Waals bilayers", "design": {"layer": "1T-TaS2"}, "joint": "bilayer 1T-TaS₂", "method": "Two layers in vacuum, at 0 K, with their atoms and lattice relaxed in r²SCAN+rVV10 (PAW, 500 eV, and 700 eV for the lattice). They are also pressed up to 1.2 Å closer and relaxed again, and the lower minimum is kept. Stiffnesses are those between the layers' centres of mass, with each plane of atoms free to move as a whole, and that for shear is the mean of two directions. The parted layers keep the joint's lattice. Where a crystal has two unlike gaps that alternate, only one is calculated. Band gaps are found on a k-mesh, where any spin–orbit shift is r²SCAN's, and any shift to HSE06 is interpolated from a mesh that may be coarser. Energies and forces have no spin–orbit coupling or dipole correction. No other stacking, magnetic order or charge-density wave is sought.", "check_against_measurements": {"summary": "Against the shear modes of few-layer graphene, hBN and 18 stacks of chalcogenides, measured by Raman scattering or pump and probe, the mean shear stiffness was 38% off in a change between two of them, and it met the check's bar only without Bi₂Te₃ (Zhao et al., 2014), which had been set aside beforehand. It was too low in every case, and by 26 to 62% in the tellurides, among them MnBi₂Te₄ (Bartram et al., 2022), the only magnet or ternary, and one crystal's softer direction was threefold off (Froehlicher et al., 2017). Against breathing modes the normal stiffness was too low in 17 of 20 crystals, and most of its error is from Bi₂Te₃ and MnBi₂Te₄, whose measurements others contradict. The gap was 0.15 Å wider on average than 26 bulk crystals' (Crystallography Open Database), or 0.08 Å without the four whose outermost atoms are pnictogens. The work of separation missed its bar, and at 0.19 J/m² off in a change did no better than predicting none.", "properties": {"shear stiffness": {"bar": "met", "least_change_taken_as_resolved": "40%"}, "normal stiffness": {"bar": "missed, with an error in a change of 76% on all 20 crystals, against a bar of 28%, and 104% for predicting no change", "least_change_taken_as_resolved": "80%"}, "gap between the layers": {"bar": "missed, with an error in a change of 0.33 Å, against a bar of 0.15, and 0.64 for predicting no change", "least_change_taken_as_resolved": "0.35 Å"}}, "failed": {"work of separation": "an error in a change of 0.19 J/m², against a bar of 0.10 and 0.19 for predicting no change"}}, "start": "The layers began as they lie in a measured crystal (the Crystallography Open Database's entry 1537360; Arkiv för Kemi 7, 371, 1954). Their gap began at 2.93 Å. Once relaxed, they were pressed 1.2 Å closer and relaxed again, which led to the same energy, within 0.002 J/m².", "spins": "The calculation has no spin polarisation.", "k_mesh": [18, 18], "values": {"normal_stiffness_GPa_per_nm": 72.8, "breathing_mode_per_cm": 31.5, "breathing_mode_share_of_rigid_motion": 1.0, "shear_stiffness_GPa_per_nm": 23.6, "shear_modes_per_cm": [17.9, 17.9], "gap_between_outermost_nuclei_angstrom": 2.938, "nearest_atoms": "S–S", "nearest_distance_angstrom": 3.52, "work_of_separation_J_per_m2": 0.352, "rigid_pull_angstrom_and_J_per_m2": [[-0.361, 0.0722], [-0.181, 0.015], [-0.001, 0.0], [0.179, 0.01], [0.359, 0.0336], [0.539, 0.0632], [0.719, 0.0945], [0.899, 0.1247], [1.079, 0.1525]], "one_layer_as_it_lies_in_the_joint": {"method": "r²SCAN+rVV10 without spin–orbit coupling", "band_gap_eV": 0}, "bilayer": {"method": "r²SCAN+rVV10 without spin–orbit coupling", "band_gap_eV": 0}}, "structure_before_relaxing": {"lattice_angstrom": [[3.35, 0.0, 0.0], [-1.675, 2.9012, 0.0], [0.0, 0.0, 25.92]], "symbols": ["Ta", "S", "S", "Ta", "S", "S"], "positions_angstrom": [[0.0, 0.0, 10.03], [1.675, 0.967, 8.565], [0.0, 1.934, 11.495], [0.0, 0.0, 15.89], [1.675, 0.967, 14.425], [0.0, 1.934, 17.355]], "layer": [0, 0, 0, 1, 1, 1]}, "structure": {"lattice_angstrom": [[3.3671, 0.0, 0.0], [-1.6835, 2.916, 0.0], [0.0, 0.0, 25.92]], "symbols": ["Ta", "S", "S", "Ta", "S", "S"], "positions_angstrom": [[0.0, 0.0, 9.975], [1.684, 0.972, 8.454], [0.0, 1.944, 11.492], [0.0, 0.0, 15.946], [1.684, 0.972, 14.429], [0.0, 1.944, 17.467]], "layer": [0, 0, 0, 1, 1, 1]}, "run_times": ["r²SCAN+rVV10 relaxation of the lattice in the DFT code, 2 runs (6 atoms): 131 to 173 s each on 4 vCPUs (Intel Xeon).", "r²SCAN+rVV10 relaxation, 3 runs (3 to 6 atoms): 34 to 45 s each on 4 vCPUs (Intel Xeon).", "r²SCAN+rVV10 single points, 6 runs (6 atoms): 69 to 427 s each on 4 vCPUs (Intel Xeon).", "r²SCAN+rVV10 band edges, 2 runs (3 to 6 atoms): 3 s each on 16 vCPUs (AMD EPYC)."]}